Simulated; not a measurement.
{"material": "amorphous SiO₂/largely crystalline HfO₂ with an oxide layer of 75% Th and 25% Ba", "family": "dipole layers between amorphous silica and largely crystalline hafnia", "design": {"dopant": "Th", "codopant": "Ba", "share": 25}, "added_cations_1e14_per_cm2": {"Ba": 1.81, "Th": 5.44}, "method": "Learned potentials made this structure. NEP89 quenched the two films, and PET-MAD relaxed them, and then, with every mass set to 25 u, melted the middle of the stack at 5000 K, held it at 3200 K for 4.5 ps, cooled it to 1400 K in 9 ps and then to 100 K, and relaxed it. r²SCAN at 500 eV (PAW, Γ point, dipole correction) then relaxed it for up to 12 steps, towards 0.12 eV/Å. Atoms tagged 0 stayed where the potentials put them, and those tagged 2 moved as one body. The undoped stacks' and crystalline oxides' values were calculated beforehand in the DFT code, with the same PAW files. A threshold shift is the vacuum step of a blank, which is the same stack with a layer of HfO₂, less this stack's.", "check_against_measurements": "This method missed its check: for six elements, differences between mean shifts were 0.32 V off, where 0.25 was allowed and predicting no change gives 0.44. That supports a large change's direction, and not its size. The other quantities are unchecked. No measured shift was compared for Ba. No measured shift was compared for Th.", "limits": "There is no silicon channel, gate metal or fixed charge, and the layer was put at the interface by hand. The potentials have no explicit long-range electrostatics. PET-MAD's energies favour large dipoles more than r²SCAN's do, so it probably exaggerates differences between layers. The slab's free faces can set its gap. The melt's height is fixed by an assumed volume for each oxide, which the added thickness mostly repeats.", "note": "This is one small glass. Its step scatters from glass to glass by 0.6 to 1.2 V, depending on the layer, so only the mean of many is a prediction. A state's shares are as the DFT code divides it among the atoms, and another division would give other shares.", "zero_of_the_shifts": "The blank only adds HfO₂ to HfO₂, which should shift nothing, yet its vacuum step lies 0.26 ± 0.05 V from that of the stack with no layer, for an unknown cause. So the zero of these shifts is unsure by about that much, and those from the blank were mostly more negative than the measured ones.", "threshold_shift_of_all_cells_V": {"mean": -0.793, "standard_error": 0.072, "cells": 128, "mean_from_the_stack_with_no_layer": -0.529}, "r2SCAN": {"vacuum_step_hafnia_less_silica_eV": -1.546, "slab_gap_eV": 3.46, "highest_filled_state_shares": {"O": 0.92, "Si": 0.01, "Hf": 0.01, "Ba": 0.0, "Th": 0.06}, "lowest_empty_state_shares": {"O": 0.47, "Si": 0.0, "Hf": 0.53, "Ba": 0.0, "Th": 0.0}, "threshold_shift_V": -0.129, "largest_force_left_eV_per_angstrom": 0.106, "dopants": {"Ba": {"effective_coordination_number": 6.88, "oxygen_bond_angstrom": 2.776, "share_of_its_oxygens_on_Si": 0.6, "share_of_its_oxygens_on_Hf": 0.47}, "Th": {"effective_coordination_number": 5.32, "oxygen_bond_angstrom": 2.344, "share_of_its_oxygens_on_Si": 0.52, "share_of_its_oxygens_on_Hf": 0.41}}, "Si_O_Si_bridges": 40, "oxygens_on_one_Si": 16, "O_O_bonds": 0}, "structure_from_the_learned_potentials": {"cell_angstrom": [10.5, 10.5, 30.0], "elements": "O O O Si O O O Si Si Si O O O O Si O O O O O O O O O O Si Si O O O Si Si O Si O O Si O O O Si Si Si O Si O O Si O O O O O O O O Si O Si O O Si Si O Si O Si Si O Si O O O Hf O O Hf O O Hf O O O Hf O O Hf Hf Hf O O Hf Hf O O O Hf Hf O O O O O O O Hf O Hf Hf Hf O O O O O O O Hf O O Hf O O Hf O Hf O O O Hf Hf O Hf O O O O O O O O Hf Hf O O O Ba O Th Th O O Th O O O O O Th O O Th Ba O O Th", "tags": "1001110110101101100000101001101011100010000010100111001000101100001101112212211111121222211122112122221221111212122211112211211111112121122221211111111111111111111111", "positions_angstrom": [[4.585, 3.589, 14.151], [8.244, 7.063, 5.264], [1.873, 1.411, 7.083], [2.571, 2.824, 17.083], [0.892, 9.722, 15.338], [2.363, 6.265, 10.247], [1.326, 9.439, 7.352], [6.682, 5.96, 10.77], [9.767, 2.757, 9.708], [7.905, 9.722, 8.559], [7.256, 7.312, 11.492], [9.821, 8.393, 6.542], [7.956, 9.466, 15.246], [2.897, 1.555, 16.088], [4.308, 3.884, 6.472], [9.575, 2.023, 13.133], [3.544, 3.953, 10.572], [9.495, 9.501, 8.889], [7.973, 9.884, 5.348], [5.726, 4.216, 5.749], [7.394, 2.097, 5.616], [3.8, 10.243, 7.577], [8.33, 2.269, 10.294], [7.485, 3.846, 7.665], [7.321, 5.943, 9.276], [7.238, 3.66, 6.052], [0.405, 1.994, 6.832], [0.384, 2.574, 10.856], [5.065, 6.052, 10.75], [1.698, 5.361, 7.819], [4.473, 8.784, 13.171], [2.68, 9.256, 8.2], [0.064, 4.476, 12.658], [2.435, 9.846, 11.439], [6.68, 2.299, 12.413], [7.784, 0.582, 7.678], [1.443, 4.853, 6.288], [3.001, 4.612, 5.778], [9.525, 6.629, 13.804], [8.394, 4.509, 5.274], [8.338, 4.94, 8.523], [3.43, 1.327, 7.472], [1.965, 6.646, 8.758], [0.536, 7.417, 8.815], [7.159, 8.994, 11.542], [4.382, 4.26, 8.076], [9.498, 4.361, 9.483], [0.031, 8.687, 7.944], [7.431, 8.528, 7.52], [2.348, 9.593, 9.778], [3.31, 8.549, 12.042], [5.816, 9.375, 12.371], [0.649, 3.451, 6.195], [0.347, 5.81, 5.485], [7.148, 9.589, 9.994], [4.195, 2.248, 6.385], [9.213, 5.822, 5.8], [9.158, 5.789, 7.427], [0.364, 2.854, 12.503], [9.852, 1.128, 5.952], [0.953, 9.746, 12.128], [10.326, 5.214, 14.137], [8.248, 0.815, 6.124], [3.086, 7.684, 8.139], [8.273, 8.459, 6.105], [10.147, 2.132, 8.227], [3.563, 5.492, 11.077], [4.422, 3.294, 9.394], [3.798, 1.894, 8.944], [7.057, 2.993, 11.044], [3.317, 0.633, 11.805], [7.295, 4.605, 11.433], [9.179, 1.112, 22.461], [5.256, 9.949, 23.161], [8.358, 6.104, 19.668], [3.982, 2.806, 24.359], [5.455, 6.269, 22.849], [8.479, 6.658, 16.565], [8.033, 0.575, 18.226], [1.931, 4.473, 20.603], [1.256, 9.813, 20.803], [5.739, 6.318, 16.58], [2.68, 5.244, 19.001], [2.875, 7.832, 24.105], [0.702, 0.746, 18.226], [1.087, 4.482, 22.666], [5.349, 2.736, 22.819], [7.809, 1.069, 23.997], [0.418, 6.478, 22.649], [6.286, 2.397, 17.018], [3.277, 9.996, 19.139], [7.654, 0.888, 20.185], [2.635, 4.485, 23.968], [3.436, 9.787, 24.554], [9.021, 3.942, 22.168], [8.831, 1.484, 15.893], [0.017, 2.68, 22.926], [9.662, 2.041, 17.702], [6.055, 8.218, 23.65], [6.904, 6.057, 24.346], [3.842, 4.389, 22.323], [6.37, 4.455, 22.442], [3.38, 4.228, 16.704], [8.769, 9.59, 23.959], [1.181, 8.427, 23.196], [6.943, 0.379, 16.362], [9.337, 2.132, 19.781], [4.101, 6.046, 17.872], [8.694, 4.076, 20.078], [8.03, 7.691, 23.52], [1.275, 5.524, 14.808], [9.178, 2.739, 24.478], [6.855, 7.918, 18.665], [1.504, 2.815, 24.531], [1.606, 6.241, 24.41], [1.159, 0.823, 22.99], [1.412, 8.151, 18.289], [7.95, 8.054, 20.371], [6.886, 2.894, 20.222], [0.12, 4.655, 19.985], [10.267, 9.919, 22.397], [3.909, 7.859, 22.447], [9.353, 4.276, 15.015], [2.277, 8.21, 19.963], [6.193, 0.126, 24.736], [5.433, 2.766, 18.667], [9.501, 7.836, 21.968], [0.965, 3.121, 17.274], [3.155, 7.187, 16.44], [1.893, 0.935, 19.72], [7.28, 5.945, 17.902], [6.132, 1.197, 14.754], [7.941, 4.383, 23.844], [4.152, 7.604, 19.245], [6.472, 1.008, 22.432], [1.699, 6.574, 21.091], [1.545, 2.494, 20.964], [6.703, 2.822, 24.327], [9.334, 6.115, 23.856], [3.859, 1.01, 22.483], [4.06, 6.097, 24.368], [5.298, 9.357, 19.024], [2.735, 1.206, 24.129], [5.661, 0.869, 19.437], [3.086, 5.643, 12.561], [8.965, 9.832, 20.664], [0.389, 5.777, 17.332], [5.324, 9.798, 17.081], [9.801, 10.456, 13.999], [7.373, 7.203, 14.718], [1.687, 2.398, 13.281], [5.596, 4.831, 18.721], [3.712, 5.548, 14.64], [5.005, 7.441, 13.9], [3.851, 9.751, 14.354], [8.502, 9.33, 12.373], [6.724, 5.214, 14.26], [5.907, 3.028, 9.911], [3.845, 1.62, 13.744], [8.565, 4.011, 18.01], [6.404, 9.39, 20.815], [7.387, 3.138, 14.457], [10.476, 7.344, 11.574], [3.269, 2.381, 18.59], [7.112, 6.984, 21.83], [2.647, 9.486, 16.53]]}, "structure_after_r2SCAN": {"cell_angstrom": [10.5, 10.5, 30.0], "elements": "O O O Si O O O Si Si Si O O O O Si O O O O O O O O O O Si Si O O O Si Si O Si O O Si O O O Si Si Si O Si O O Si O O O O O O O O Si O Si O O Si Si O Si O Si Si O Si O O O Hf O O Hf O O Hf O O O Hf O O Hf Hf Hf O O Hf Hf O O O Hf Hf O O O O O O O Hf O Hf Hf Hf O O O O O O O Hf O O Hf O O Hf O Hf O O O Hf Hf O Hf O O O O O O O O Hf Hf O O O Ba O Th Th O O Th O O O O O Th O O Th Ba O O Th", "tags": "1001110110101101100000101001101011100010000010100111001000101100001101112212211111121222211122112122221221111212122211112211211111112121122221211111111111111111111111", "positions_angstrom": [[4.731, 3.533, 14.079], [8.244, 7.063, 5.264], [1.873, 1.411, 7.083], [2.778, 2.796, 16.991], [1.039, 9.643, 15.26], [2.38, 6.237, 10.231], [1.326, 9.439, 7.352], [6.696, 5.939, 10.761], [9.782, 2.751, 9.702], [7.905, 9.722, 8.559], [7.274, 7.276, 11.504], [9.821, 8.393, 6.542], [8.137, 9.413, 15.164], [3.091, 1.526, 15.997], [4.308, 3.884, 6.472], [9.609, 1.991, 13.03], [3.568, 3.934, 10.576], [9.495, 9.501, 8.889], [7.973, 9.884, 5.348], [5.726, 4.216, 5.749], [7.394, 2.097, 5.616], [3.8, 10.243, 7.577], [8.35, 2.249, 10.29], [7.485, 3.846, 7.665], [7.333, 5.955, 9.27], [7.238, 3.66, 6.052], [0.405, 1.994, 6.832], [0.443, 2.542, 10.798], [5.082, 6.036, 10.716], [1.698, 5.361, 7.819], [4.576, 8.736, 13.105], [2.68, 9.256, 8.2], [0.211, 4.407, 12.616], [2.523, 9.807, 11.411], [6.637, 2.259, 12.361], [7.784, 0.582, 7.678], [1.443, 4.853, 6.288], [3.001, 4.612, 5.778], [9.658, 6.536, 13.751], [8.394, 4.509, 5.274], [8.338, 4.94, 8.523], [3.43, 1.327, 7.472], [1.965, 6.646, 8.758], [0.536, 7.417, 8.815], [7.238, 8.961, 11.526], [4.382, 4.26, 8.076], [9.494, 4.355, 9.484], [0.031, 8.687, 7.944], [7.431, 8.528, 7.52], [2.345, 9.57, 9.771], [3.417, 8.503, 11.971], [5.91, 9.385, 12.358], [0.649, 3.451, 6.195], [0.347, 5.81, 5.485], [7.161, 9.567, 9.992], [4.195, 2.248, 6.385], [9.213, 5.822, 5.8], [9.158, 5.789, 7.427], [0.441, 2.78, 12.448], [9.852, 1.128, 5.952], [1.061, 9.704, 12.134], [10.464, 5.122, 14.103], [8.248, 0.815, 6.124], [3.086, 7.684, 8.139], [8.273, 8.459, 6.105], [10.147, 2.132, 8.227], [3.583, 5.478, 11.062], [4.434, 3.285, 9.384], [3.798, 1.894, 8.944], [7.058, 2.958, 11.01], [3.433, 0.579, 11.73], [7.299, 4.568, 11.404], [9.41, 1.117, 22.331], [5.487, 9.953, 23.032], [8.61, 6.115, 19.556], [4.213, 2.811, 24.229], [5.686, 6.274, 22.719], [8.685, 6.648, 16.466], [8.243, 0.551, 18.12], [2.153, 4.459, 20.487], [1.45, 9.821, 20.686], [5.957, 6.341, 16.51], [2.903, 5.218, 18.896], [3.106, 7.836, 23.975], [0.91, 0.718, 18.092], [1.318, 4.487, 22.536], [5.58, 2.741, 22.689], [8.04, 1.074, 23.867], [0.649, 6.483, 22.519], [6.537, 2.414, 16.906], [3.492, 9.993, 19.081], [7.866, 0.895, 20.061], [2.866, 4.49, 23.838], [3.667, 9.791, 24.424], [9.245, 3.94, 22.044], [9.031, 1.418, 15.783], [0.248, 2.685, 22.796], [9.863, 2.033, 17.564], [6.285, 8.222, 23.52], [7.135, 6.061, 24.216], [4.072, 4.394, 22.193], [6.6, 4.459, 22.312], [3.623, 4.177, 16.631], [9.0, 9.595, 23.829], [1.412, 8.432, 23.066], [7.151, 0.316, 16.259], [9.556, 2.136, 19.648], [4.321, 6.05, 17.79], [8.913, 4.074, 19.953], [8.261, 7.696, 23.39], [1.408, 5.429, 14.783], [9.409, 2.744, 24.348], [7.063, 7.918, 18.576], [1.735, 2.82, 24.401], [1.836, 6.245, 24.28], [1.39, 0.828, 22.86], [1.613, 8.137, 18.226], [8.175, 8.06, 20.248], [7.093, 2.895, 20.103], [0.344, 4.642, 19.883], [10.497, 9.924, 22.267], [4.14, 7.864, 22.317], [9.476, 4.182, 14.958], [2.496, 8.222, 19.879], [6.424, 0.131, 24.606], [5.648, 2.768, 18.532], [9.732, 7.847, 21.851], [1.173, 3.104, 17.168], [3.332, 7.129, 16.347], [2.087, 0.934, 19.589], [7.5, 5.943, 17.802], [6.272, 1.129, 14.7], [8.172, 4.387, 23.714], [4.355, 7.605, 19.14], [6.703, 1.012, 22.302], [1.934, 6.565, 20.981], [1.744, 2.481, 20.862], [6.934, 2.826, 24.197], [9.565, 6.12, 23.726], [4.09, 1.014, 22.353], [4.291, 6.102, 24.238], [5.508, 9.356, 18.926], [2.965, 1.21, 24.0], [5.877, 0.873, 19.306], [3.113, 5.639, 12.544], [9.182, 9.836, 20.546], [0.596, 5.776, 17.257], [5.531, 9.76, 16.986], [9.965, 10.433, 13.922], [7.533, 7.168, 14.623], [1.729, 2.225, 13.23], [5.814, 4.823, 18.619], [3.886, 5.498, 14.574], [5.122, 7.392, 13.806], [3.953, 9.7, 14.284], [8.608, 9.256, 12.316], [6.809, 5.194, 14.214], [5.93, 3.012, 9.858], [3.986, 1.561, 13.666], [8.783, 4.014, 17.902], [6.614, 9.393, 20.722], [7.454, 3.116, 14.388], [10.583, 7.295, 11.568], [3.467, 2.349, 18.495], [7.34, 6.987, 21.702], [2.778, 9.432, 16.443]]}, "run_times": ["melt and quench of 2 cells with the learned potential PET-MAD, 64 runs (166 atoms): 2,287 to 4,981 s each on 4 vCPUs (AMD EPYC, Intel Xeon).", "r²SCAN relaxation, 128 runs (166 atoms): 161 to 1,592 s each on 16 vCPUs (AMD EPYC, Intel Xeon).", "HSE06 single point, 4 runs (166 atoms): 442 to 631 s each on 16 vCPUs (AMD EPYC)."]}